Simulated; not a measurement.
{"formula": "Sr4Hf3SnO12", "space_group": "P-1", "property": "electronic permittivity and Born charges", "method": {"name": "HSE06 perturbation theory, with the ions held, on the structure from r²SCAN", "program": "dft", "known_error": "In our tests of HSE06 on 19 crystals without moments, the electronic permittivity was typically 2% from the measured one, and at worst 35% too low."}, "notes": ["The indices and the reflectance, at normal incidence, hold well below the gap and above the vibrations, and the polarisability is by Clausius and Mossotti's relation. A single permittivity is a mean over directions, and the single index and the reflectance follow from the mean electronic permittivity. The principal indices are listed lowest first, and the birefringence is their spread.", "Tensors have x along a and y in the plane of a and b, and a Born tensor is that of the atom at its site's listed position, with a row for each direction of the field. An element's sites are numbered in the structure's order.", "The structure's stability wasn't tested in HSE06.", "The values leave out spin–orbit coupling.", "The remaining notes are on the crystal's structure and ground state.", "The gap in r²SCAN is typically 20 to 30% too narrow, by our tests."], "caution": "Some of these results are doubtful; see the notes after them.", "structure": {"cell": {"a": 5.757, "b": 5.779, "c": 8.146, "alpha": 90.03, "beta": 90.02, "gamma": 90.03}, "sites": [["Sr", "2i", 0.0061, 0.5249, 0.2511], ["Sr", "2i", 0.4955, 0.0256, 0.2514], ["Hf", "1a", 0, 0, 0], ["Hf", "1b", 0, 0, 0.5], ["Hf", "1e", 0.5, 0.5, 0], ["Sn", "1h", 0.5, 0.5, 0.5], ["O", "2i", 0.0668, 0.0145, 0.7498], ["O", "2i", 0.215, 0.285, 0.035], ["O", "2i", 0.2227, 0.2787, 0.4638], ["O", "2i", 0.2792, 0.7775, 0.4647], ["O", "2i", 0.2851, 0.7848, 0.0346], ["O", "2i", 0.4323, 0.5134, 0.749]], "relaxed_in": "r²SCAN", "starting_structure": "a guess, made by putting other elements into another crystal's structure, and relaxing or resizing it with learned potentials"}, "values": {"electronic_permittivity": 3.83, "refractive_index": 1.96, "principal_refractive_indices": [1.953, 1.954, 1.961], "birefringence": 0.008, "reflectance_below_the_gap": 0.105, "electronic_polarisability_Å3_per_formula_unit": 31.4, "electronic_permittivity_tensor": [[3.85, 0, 0], [0, 3.82, 0], [0, 0, 3.81]], "born_charges_e": [{"site": "Sr1", "mean": 2.5, "tensor": [[2.51, -0.1, 0], [-0.12, 2.52, 0.01], [0.02, 0.01, 2.47]]}, {"site": "Sr2", "mean": 2.5, "tensor": [[2.59, 0.11, -0.02], [0.1, 2.44, 0.01], [-0.01, -0.01, 2.48]]}, {"site": "Hf1", "mean": 5.52, "tensor": [[5.54, 0.23, 0.34], [-0.16, 5.5, -0.04], [-0.26, -0.09, 5.51]]}, {"site": "Hf2", "mean": 5.38, "tensor": [[5.32, 0.18, -0.31], [-0.11, 5.26, 0.06], [0.24, 0.1, 5.56]]}, {"site": "Hf3", "mean": 5.44, "tensor": [[5.55, -0.23, -0.35], [0.16, 5.49, -0.06], [0.21, -0.08, 5.27]]}, {"site": "Sn", "mean": 4.53, "tensor": [[4.53, -0.15, 0.27], [0.1, 4.52, 0.04], [-0.19, 0.07, 4.54]]}, {"site": "O1", "mean": -2.66, "tensor": [[-1.93, 0.02, -0.02], [0.05, -1.76, 0], [-0.02, -0.01, -4.31]]}, {"site": "O2", "mean": -2.66, "tensor": [[-3.07, -1.2, 0.02], [-1.22, -3.1, -0.05], [0.02, -0.06, -1.82]]}, {"site": "O3", "mean": -2.49, "tensor": [[-2.69, -0.89, 0.08], [-0.89, -2.87, 0.12], [0.07, 0.09, -1.9]]}, {"site": "O4", "mean": -2.48, "tensor": [[-2.84, 0.86, 0.06], [0.92, -2.7, -0.05], [0.05, 0, -1.9]]}, {"site": "O5", "mean": -2.66, "tensor": [[-3.07, 1.2, 0], [1.23, -3.09, -0.07], [0, -0.07, -1.82]]}, {"site": "O6", "mean": -2.48, "tensor": [[-1.98, -0.02, -0.09], [-0.07, -1.83, 0.03], [-0.14, 0.04, -3.63]]}]}, "ground_state": {"method": "r²SCAN", "program": "dft", "energy_above_hull_meV_per_atom": 0, "magnetic_order": "none"}, "notes_on_the_results": {"notes": ["Those differ slightly, which adds to the error of any difference between the runs, and can by itself fail a check.", "The field's k-mesh was a little too coarse. So HSE06's response is corrected by two thirds of the change that r²SCAN shows from that mesh to a converged one, since HSE06's electronic permittivity changed by about that share in our tests. Uncorrected, the mean electronic permittivity is 3.78."]}, "run_times": {"this_property": ["HSE06 single point (20 atoms, 8 k-points): 13 s on 16 vCPUs (AMD EPYC).", "HSE06 DFPT permittivity and Born charges with their ground state (20 atoms, 8 k-points): 9.2 min on 16 vCPUs (AMD EPYC).", "r²SCAN DFPT permittivity and Born charges with their ground state (20 atoms, 8 k-points): 51 s on 16 vCPUs (AMD EPYC).", "r²SCAN DFPT permittivity and Born charges with their ground state (20 atoms, 36 k-points, further k-points of its own for the field's response): 21 s on 16 vCPUs (AMD EPYC).", "Together these used 2.8 vCPU-hours."]}}